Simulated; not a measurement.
{"formula": "LiV2B6", "space_group": "P6/mmm", "property": "electric field gradients and quadrupole couplings", "method": {"name": "r²SCAN", "program": "dft", "known_error": "In our tests on 74 crystals, 83 quadrupole couplings of various elements lay typically 10% from the measured ones, and within 25% four times in five, though small ones can be far off."}, "notes": ["The gradients are for atoms at rest. Vzz is the tensor's principal value of largest size. A coupling is the size of eQVzz/h, for the isotope's tabulated quadrupole moment Q (Stone, IAEA, INDC(NDS)-0833, 2021)."], "caution": "Some of these results are doubtful; see the notes after them.", "values": {"sites": {"Li": {"Vzz_1e21_V_per_m2": 0.02}, "V": {"Vzz_1e21_V_per_m2": 2.99, "asymmetry": 0.0, "isotope": "51V", "quadrupole_coupling_size_MHz": 3.76, "highest_NQR_line_MHz": 0.807}, "B": {"Vzz_1e21_V_per_m2": 0.82, "asymmetry": 0.12, "Vzz_axis": "along c", "isotope": "11B", "quadrupole_coupling_size_MHz": 0.808, "highest_NQR_line_MHz": 0.405}}}, "structure": {"cell": {"a": 5.155, "c": 3.045}, "sites": [["Li", "1a", 0, 0, 0], ["V", "2c", "1/3", "2/3", 0], ["B", "6k", 0.3333, 0, 0.5]], "relaxed_in": "r²SCAN", "starting_structure": "a calculated one from the Alexandria database"}, "ground_state": {"method": "r²SCAN", "program": "dft", "energy_above_hull_meV_per_atom": 33, "magnetic_order": "none"}, "notes_on_the_results": {"notes": ["By Löwdin's projections, B's p orbital along the axis of Vzz holds 0.88 electrons, and the two across it 0.90 each on average. These counts move charge from anions to cations, so they compare only between sites with like neighbours, and to about 0.03 electron. In our tests an imbalance of under 0.2 electron followed the gradient poorly.", "At Li and V, a coarser mesh of k-points may change the gradient by up to a quarter, or by 0.04 × 10²¹ V/m² where it is small.", "At Li the asymmetry comes out as 0.00, and 7Li's coupling and highest NQR line as 0.022 and 0.011 MHz. Only Vzz is given as a value, and it shows only that the gradient is near zero, since in a metal so small a one may be mostly the k-mesh's noise.", "The remaining notes are on the crystal's structure and ground state.", "The crystal lies 33 meV per atom above another structure of this formula, one from our own calculations in space group R-3m."]}, "run_times": {"this_property": ["r²SCAN single point with electric field gradients (9 atoms, 6,912 k-points): 9 s on 16 vCPUs (Intel Xeon).", "r²SCAN single point with electric field gradients (9 atoms, 3,087 k-points): 15 s on 4 vCPUs (Intel Xeon).", "r²SCAN single point (9 atoms, 1,600 k-points): 10 s on 4 vCPUs (Intel Xeon).", "Together these used 4.1 vCPU-minutes."]}}